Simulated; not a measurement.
{"formula": "Rb2Np3ZrO12", "space_group": "R-3m", "property": "effective masses", "method": {"name": "r²SCAN without spin–orbit coupling or phonons, as the bare bands' conductivity masses, averaged over each edge's carriers at 300 K", "program": "The DFT code and BoltzTraP2 26.3.1"}, "notes": ["A carrier's mass is the harmonic mean over directions.", "The distance to the next band is the least at one k-point, among the states within 0.1 eV of the edge.", "The masses are averaged over magnetic domains.", "The moments are held in their order, which a real crystal may have lost at 300 K. Another order, even of nearly the same energy, can halve or double a heavy mass.", "Values are capped at 50 mₑ. A heavier mass is only rough, and the interpolation's noise can make it far too light.", "In reality an actinide's 5f bands are much changed by spin–orbit coupling and by correlation, which are left out, so the figures for any edge that is made of them are only a rough guide.", "The remaining notes are on the crystal's structure and ground state.", "A partly filled 5f shell has several states in r²SCAN, and a calculation can end in one that is up to 0.1 eV per atom above the lowest, with another gap and another ranking of the magnetic orders.", "The ground state's moments on neptunium are the spins alone, without the orbital moments that spin–orbit coupling brings. The real moments on neptunium, and their order, may be quite different, or they may vanish.", "r²SCAN puts the filled 5f levels of neptunium too high and the empty ones too low, so the real gap may be much wider than r²SCAN's, as it was by 1.5 to 2 eV in our tests of three dioxides.", "With spin–orbit coupling a gap in r²SCAN is usually too narrow, so it needn't be nearer the real one than the gap without.", "r²SCAN can choose the wrong magnetic order, or give one to a crystal that really has none."], "caution": "Some of these results are doubtful; see the notes after them.", "values": {"electron_mass_mₑ": 3.2, "electron_masses_by_direction_mₑ": {"in the ab plane": 2.1, "along c": "over 50"}, "electron_density_of_states_mass_mₑ": 4.0, "effective_density_of_conduction_states_at_300_K_per_cm3": 2e+20, "distance_to_the_next_conduction_band_of_its_spin_eV": 0.03, "hole_mass_mₑ": "over 50", "hole_masses_by_direction_mₑ": {"in the ab plane": "over 50", "along c": "over 50"}, "hole_density_of_states_mass_mₑ": 23, "effective_density_of_valence_states_at_300_K_per_cm3": 2.7e+21, "distance_to_the_next_valence_band_of_its_spin_eV": 0.0}, "structure": {"cell": {"a": 7.834, "c": 18.412}, "sites": [["Rb", "6c", 0, 0, 0.3733], ["Np", "9d", 0.5, 0, 0.5], ["Zr", "3a", 0, 0, 0], ["O", "18h", 0.1283, 0.8717, 0.19], ["O", "18h", 0.1279, 0.8721, 0.9371]], "relaxed_in": "r²SCAN", "starting_structure": "a calculated one from the Alexandria database"}, "ground_state": {"method": "r²SCAN", "program": "dft", "energy_above_hull_meV_per_atom": 40, "magnetic_order": "antiferromagnetic", "kind_of_order_is_decided_in_this_method": false}, "notes_on_the_results": {"notes": ["Electrons: 2.11 mₑ in the ab plane and over 6400 along c, with a harmonic mean of 3.17. Their density-of-states mass, with all bands and valleys, is 3.96 mₑ. At the edge's own wavevector, the next band of its spin lies 0.05 eV higher. Among the states within 0.1 eV of the edge, that vertical distance falls to about 0.03 eV.", "Holes: 53 mₑ in the ab plane and 56000 along c, with a harmonic mean of 79. Their density-of-states mass, with all bands and valleys, is 22.6 mₑ. At the edge's own wavevector, the next band of its spin lies 0.04 eV lower. Among the states within 0.1 eV of the edge, that vertical distance falls to zero.", "HSE06 puts a band edge in another valley, so the masses may differ from these.", "The gap of these bands, 1.68 eV, is well under HSE06's, 3.48, so their edges may be other states than the real ones, or have other shapes.", "The magnetic cell is twice as large as the crystal's primitive cell. That folds the bands, so the next band can be the same one, brought from another wavevector.", "A check of the slopes at some points suggests that the interpolation makes the holes about 8% too light.", "The remaining notes are on the crystal's structure and ground state.", "The magnetic order is undecided, since the lowest states are too close to rank with confidence.", "The ground state's band edges weren't searched for again with spin–orbit coupling, so its gap with that may be too wide."], "on_the_method": {"known_error": "We have no test on magnets or on bands as narrow as its electrons' and holes', whose masses depend strongly on the functional, and whose real carriers often hop as small polarons."}}, "run_times": {"this_property": ["r²SCAN single point with band energies, 8 runs (36 atoms, 64 k-points, spin-polarised): from 62 s (bands at 37 k-points) to 12 min (bands at 238 k-points) on 16 vCPUs, summing to 43 min.", "BoltzTraP2, band interpolation and Boltzmann transport (36 atoms, 28 bands, 269 irreducible k-points): 7 s on 4 vCPUs (Intel Xeon).", "Together these used 11 vCPU-hours."]}}